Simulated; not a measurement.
{"formula": "Ti5Zn3", "space_group": "P4/mmm", "property": "magnetic moments under pressure", "method": {"name": "r²SCAN, from cells of slightly less and more volume with the shape and atoms relaxed, at 0 K", "program": "dft", "known_error": "In our tests of r²SCAN on three strongly magnetic metals, the net moment's fall with pressure was within 12% of the measured one in two of them, but three times too small in YFe₂, and in 29 crystals whose d ln m/d ln V was 1 or more, another meta-GGA found no magnetic order in half, and typically differed by a factor of two in the rest."}, "notes": ["The remaining notes are on the crystal's structure and ground state.", "r²SCAN can give a metal moments that are too large, or that the real one lacks, and can choose the wrong order."], "caution": "The crystal's structure or ground state is in some doubt; see the notes after the results.", "structure": {"cell": {"a": 2.984, "c": 14.297}, "sites": [["Ti", "1a", 0, 0, 0], ["Ti", "2g", 0, 0, 0.2472], ["Ti", "2h", 0.5, 0.5, 0.3765], ["Zn", "1b", 0, 0, 0.5], ["Zn", "2h", 0.5, 0.5, 0.1232]], "relaxed_in": "r²SCAN", "starting_structure": "a calculated one from the Alexandria database"}, "values": {"log_moment_slope_with_log_volume": 2.26, "hydrostatic_bulk_modulus_GPa": 120}, "ground_state": {"method": "r²SCAN", "program": "dft", "energy_above_hull_meV_per_atom": 3, "magnetic_order": "ferromagnetic", "kind_of_order_is_decided_in_this_method": false}, "notes_on_the_results": {"notes": ["With 2% less and more volume (steps of 0.02 in ln V), and the shape and atoms relaxed, in the same magnetic order, the pressure changes by +2.50 and −2.30 GPa, which is a bulk modulus of 120 GPa. Each 1% of volume changes a by 0.32% and c by 0.35%.", "The integral of the spin density's size, which is 0.17 μB per atom, changes by −4.23% when squeezed and by +4.83% when stretched, so d ln m/d ln V is 2.26. The net moment changes by −0.017 and +0.017 μB per formula unit.", "The remaining notes are on the crystal's structure and ground state.", "The magnetic order is undecided, since the lowest states are too close to rank with confidence."]}, "run_times": {"this_property": ["r²SCAN relaxation in a fixed cell, 7 runs (8 atoms, 676 k-points, spin-polarised): from 15 s (2 steps) to 22 s (3 steps) on 16 vCPUs (AMD EPYC), summing to 2.0 min."]}}